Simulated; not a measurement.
{"formula": "NbVFe", "space_group": "Imma", "property": "relaxed structure and formation energy", "method": {"name": "r²SCAN", "program": "dft", "known_error": "On magnetic metals in our tests, it missed measured formation enthalpies by 0.08 eV per atom and volumes by 2% on average. Its competing phases and elements may have used any of our builds. Put on one zero, their energies agreed within 0.13 meV per atom in nine of ten, but about one magnetic run in fifty ended in another state."}, "notes": ["A learned potential took the relaxation's first steps, and DFT finished it. No distortion of lower symmetry was looked for, except any that an order of spins or orbitals brings, so the crystal may be unstable against one.", "The hull is built from a list of measured and predicted phases of these elements, in the same method. Most of those were relaxed by a learned potential and then loosely by DFT, which in a few left the potential's cell as it was.", "In our tests the cohesive energies of 22 transition metals missed by 0.4 eV per atom on average, and a compound carries its elements' errors in proportion.", "The states at the Fermi level are averaged over about 0.1 eV.", "The formation energy is relative to bcc Nb, bcc V and ferromagnetic bcc Fe.", "r²SCAN puts the magnetic metals Cr, Fe and Co too low in energy beside many of their compounds, so one that has been made can seem unstable, most of all where that element is among its competing phases. In our tests, the formation energies of CoSb, Co₂P, Zr₂Co, HfCo₂, FeGe, FeSi and Cr₃Si lay about 0.1 to 0.2 eV per atom above measured ones, but those of Pt's alloys with Cr or Fe (CrPt₃, FePt, FePt₃ and Fe₃Pt) lay about as far below.", "r²SCAN can give a metal moments that are too large, or that the real one lacks, and can choose the wrong order."], "caution": "Some of these results are doubtful; see the notes after them.", "structure": {"cell": {"a": 4.965, "b": 4.939, "c": 6.965}, "sites": [["Nb", "4e", 0, 0.25, 0.6257], ["V", "4c", 0.25, 0.25, 0.25], ["Fe", "4a", 0, 0, 0]], "relaxed_in": "r²SCAN", "before_relaxation": {"source": "a calculated one from the Alexandria database", "space_group": "Imma", "cell": {"a": 4.93, "b": 5.009, "c": 6.844}, "sites": [["Nb", "4e", 0, 0.25, 0.627], ["V", "4c", 0.25, 0.25, 0.25], ["Fe", "4a", 0, 0, 0]]}}, "values": {"formation_energy_eV_per_atom": -0.062, "energy_above_hull_meV_per_atom": 18, "cohesive_energy_eV_per_atom": 5.32, "band_gap_eV": 0.0, "states_at_fermi_level_per_eV_per_atom": 0.8, "unenhanced_sommerfeld_coefficient_mJ_per_K2_per_mol_of_atoms": 1.87, "density_g_per_cm3": 7.77, "volume_Å3_per_atom": 14.23, "magnetic_order": "ferrimagnetic", "kind_of_order_is_decided_in_this_method": false, "net_moment_μB_per_formula_unit": 1.52, "dimensions_of_bonding": 3, "is_polar": false, "nearest_neighbours_Å": {"V–Fe": 2.47, "Nb–Fe": 2.88}, "neighbours": {"Nb": "6 Fe (2 at 2.88 and 4 at 2.91 Å), 6 V at 2.90 Å and 4 Nb at 3.03 Å", "V": "4 Fe at 2.47 Å, 2 V at 2.48 Å and 6 Nb at 2.90 Å [icosahedron]", "Fe": "4 V at 2.47 Å, 2 Fe at 2.47 Å and 6 Nb (2 at 2.88 and 4 at 2.91 Å) [icosahedron]"}, "lowest_mixture_of_other_formulas": [{"formula": "VFe2", "space_group": "I4/mmm", "share_of_atoms": 0.4, "formation_energy_eV_per_atom": -0.127, "structure_is_by_analogy": true}, {"formula": "Nb2V3Fe", "space_group": "R-3m", "share_of_atoms": 0.4, "formation_energy_eV_per_atom": -0.073, "structure_is_from": "Alexandria"}, {"formula": "Nb", "share_of_atoms": 0.2}], "energy_above_that_mixture_meV_per_atom": 18}, "notes_on_the_results": {"notes": ["Another structure of this formula, one built by analogy with a form of NbVNi, in space group Amm2, lies 12 meV per atom below the crystal. That structure has a formation energy of −0.074 eV per atom and 14.3 Å³ per atom, and is listed with 12 atoms in its primitive cell. On its own mesh of k-points, that structure's gap is zero in r²SCAN.", "The relaxed crystal is itself among the listed phases, one from Alexandria.", "The magnetic order is undecided, since the lowest states are too close to rank with confidence."]}, "run_times": {"relaxation_and_ground_state": ["The learned potential PET-OMat, first guess at the structure, which DFT may not use (6 atoms): 10 s on 4 vCPUs (AMD EPYC).", "r²SCAN single point, 3 runs (6 atoms, spin-polarised): from 15 s (5×5×5 k-mesh) to 67 s (8×8×8 k-mesh, light settings) on 4 vCPUs (AMD EPYC), summing to 2.1 min.", "r²SCAN relaxation, 3 runs (spin-polarised): from 12 s (6 atoms, 8×8×8 k-mesh, 7 steps) to 43 s (12 atoms, 256 k-points, 6 steps) on 16 vCPUs (AMD EPYC), summing to 81 s.", "r²SCAN single point, 5 runs (6 atoms): from 8 s (8×8×8 k-mesh, light settings) to 30 s (10×10×10 k-mesh, spin-polarised) on 4 vCPUs (AMD EPYC), summing to 1.8 min.", "r²SCAN single point, 12 runs (spin-polarised): from 10 s (12 atoms, 256 k-points, light settings) to 34 s (24 atoms, 128 k-points, light settings) on 16 vCPUs (AMD EPYC), summing to 3.8 min.", "r²SCAN single point with band energies (6 atoms, 10×10×10 k-mesh, bands at 371 k-points, spin-polarised): 17 s on 16 vCPUs (AMD EPYC).", "Together these used 1.7 vCPU-hours."]}}